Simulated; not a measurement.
{"formula": "Zr9V4S", "space_group": "Cmcm", "property": "relaxed structure and formation energy", "method": {"name": "r²SCAN", "program": "dft", "known_error": "On magnetic metals in our tests, it missed measured formation enthalpies by 0.08 eV per atom and volumes by 2% on average. Its competing phases and elements may have used one too. Put on one zero, their energies agreed within 0.13 meV per atom in nine of ten, but about one magnetic run in fifty ended in another state."}, "notes": ["A learned potential took the relaxation's first steps, and DFT finished it. No distortion of lower symmetry was looked for, except any that an order of spins or orbitals brings, so the crystal may be unstable against one.", "The hull is built from a list of measured and predicted phases of these elements, in the same method. Most of those were relaxed by a learned potential and then loosely by DFT, which in a few left the potential's cell as it was.", "In our tests the cohesive energies of 22 transition metals missed by 0.4 eV per atom on average, and a compound carries its elements' errors in proportion.", "The states at the Fermi level are averaged over about 0.1 eV.", "A label such as Zr1 counts that element's sites, in the structure's order.", "The formation energy is relative to ω-Zr (lower in r²SCAN than its usual form), bcc V and orthorhombic S₈.", "r²SCAN can give a metal moments that are too large, or that the real one lacks, and can choose the wrong order."], "caution": "Some of these results are doubtful; see the notes after them.", "values": {"formation_energy_eV_per_atom": -0.227, "energy_above_hull_meV_per_atom": 44, "cohesive_energy_eV_per_atom": 5.43, "band_gap_eV": 0.0, "states_at_fermi_level_per_eV_per_atom": 1.02, "unenhanced_sommerfeld_coefficient_mJ_per_K2_per_mol_of_atoms": 2.41, "density_g_per_cm3": 6.3, "volume_Å3_per_atom": 19.89, "magnetic_order": "antiferromagnetic", "kind_of_order_is_decided_in_this_method": false, "net_moment_μB_per_formula_unit": 0.0, "dimensions_of_bonding": 3, "is_polar": false, "nearest_neighbours_Å": {"Zr–S": 2.61, "V–V": 2.66, "Zr–V": 2.82}, "neighbours": {"Zr1": "2 V at 2.82 Å (178° apart) and 10 Zr (6 at 3.19 and 4 at 3.30 Å)", "Zr2": "1 S at 2.61 Å, 4 V (1 at 2.87, 1 at 3.01 and 2 at 3.17 Å) and 9 Zr (6 at 3.06 to 3.19 and 3 at 3.63 to 3.65 Å)", "Zr3": "1 S at 2.87 Å, 2 V at 3.03 and 3.05 Å and 10 Zr at 3.19 to 3.38 Å", "Zr4": "1 S at 2.72 Å, 4 V at 2.96 to 3.04 Å and 9 Zr at 3.06 to 3.65 Å", "V1": "6 V (2 at 2.66 and 4 at 2.67 Å) and 6 Zr (4 at 2.97 and 2 at 3.01 Å) [icosahedron]", "V2 and V3": "4 V at 2.66 to 2.73 Å and 8 Zr at 2.82 to 3.17 Å [icosahedron]", "S": "8 Zr (2 at 2.61, 4 at 2.72 and 2 at 2.87 Å)"}, "lowest_mixture_of_other_formulas": [{"formula": "Zr9S2", "space_group": "I4_1/amd", "share_of_atoms": 0.393, "formation_energy_eV_per_atom": -0.687, "structure_is_from": "the Materials Project"}, {"formula": "Zr", "share_of_atoms": 0.321}, {"formula": "V", "share_of_atoms": 0.286}], "energy_above_that_mixture_meV_per_atom": 44}, "structure": {"cell": {"a": 8.376, "b": 15.443, "c": 8.609}, "sites": [["Zr", "4c", 0, 0.4458, 0.25], ["Zr", "8f", 0, 0.194, 0.5391], ["Zr", "8g", 0.1947, 0.2681, 0.25], ["Zr", "16h", 0.1984, 0.4045, 0.5568], ["V", "4a", 0, 0, 0], ["V", "4c", 0, 0.1008, 0.25], ["V", "8g", 0.1631, 0.9488, 0.25], ["S", "4c", 0, 0.6842, 0.25]], "relaxed_in": "r²SCAN", "before_relaxation": {"source": "a calculated one from the Materials Project", "space_group": "P6_3/mmc", "cell": {"a": 8.656, "c": 8.538}, "sites": [["Zr", "6h", 0.542, 0.084, 0.25], ["Zr", "12k", 0.1955, 0.391, 0.0512], ["V", "2a", 0, 0, 0], ["V", "6h", 0.8961, 0.7922, 0.25], ["S", "2c", "1/3", "2/3", 0.25]]}}, "notes_on_the_results": {"notes": ["The crystal's relaxation began in space group P6_3/mmc with 28 atoms in the primitive cell, and didn't keep that symmetry.", "Another structure of this formula, one from the Materials Project in space group P6_3/mmc, lies 3 meV per atom above the crystal, which counts as a tie, and has nearly the same volume.", "The magnetic order is undecided, since the lowest states are too close to rank with confidence."]}, "run_times": {"relaxation_and_ground_state": ["r²SCAN single point (28 atoms, 3×3×3 k-mesh, spin-polarised): 79 s on 4 vCPUs (AMD EPYC).", "r²SCAN single point, 17 runs: from 9 s (28 atoms, 5×5×5 k-mesh, light settings) to 3.6 min (28 atoms, 6×6×6 k-mesh, spin-polarised) on 16 vCPUs (AMD EPYC), summing to 25 min.", "r²SCAN relaxation, 6 runs: from 28 s (28 atoms, 5×5×5 k-mesh, 6 steps) to 6.1 min (28 atoms, 5×5×5 k-mesh, spin-polarised, 10 steps) on 16 vCPUs (AMD EPYC), summing to 20 min.", "r²SCAN single point, 13 runs (spin-polarised, light settings): from 85 s to 14 min (both of those: 28 atoms, 5×5×5 k-mesh) on 16 vCPUs (AMD EPYC), summing to 66 min.", "r²SCAN single point, 2 runs (spin-polarised, light settings): 12 min (28 atoms, 5×5×5 k-mesh) and 55 min (56 atoms, 90 k-points) on 32 vCPUs.", "r²SCAN single point with band energies (56 atoms, 108 k-points, bands at 70 k-points, spin-polarised): 5.1 min on 16 vCPUs (AMD EPYC).", "Together these used 67 vCPU-hours."]}}